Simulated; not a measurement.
{"material": "amorphous La₀.₇Al₀.₃O₀.₉₁N₀.₃₉ on monolayer MoTe₂", "family": "amorphous insulators on monolayer channels", "design": {"channel": "MoTe2", "host": "La", "guest": "Al", "share": 0.3, "nitrogen": 0.3}, "what": "one periodic stack of amorphous La₀.₇Al₀.₃O₀.₉₁N₀.₃₉ and monolayer MoTe₂, with two interfaces", "formula": "Al18La42Mo12H8N24O58Te24", "method": "A stack is periodic, with one perfect trigonal prismatic sheet of 12 formula units between the two faces of a film of the insulator. The film was melted and quenched alone by the learned potential PET-MAD, with every mass set to 25 u, and four hydrogens on each face, which extra anions balance (two H₂O in an oxide). Restraints kept it within 21 Å, the anions apart, and each hydrogen on an anion near its face. That potential, with D3's dispersion, laid the sheet on the film and set the stack's height. Then r²SCAN+rVV10 relaxed its atoms for up to about eight steps at Γ, and r²SCAN at one other k-point lined up the sheet and the film's middle by the potentials at their atoms. The insulator's edges are medians over 6 cells of the glass alone, which PET-MAD quenched and r²SCAN relaxed. They are from PBE0 with 1/ε∞ of exact exchange, in one snapshot of PET-MAD's zero-point and 300 K vibrations. The sheet is cut from the 2H crystal, as r²SCAN+rVV10 relaxes that. Its edges are the free sheet's in HSE06, each moved as spin–orbit coupling moves r²SCAN's. The code is our DFT code, but for the crystal, the spin–orbit shifts and the glass's ε∞, which are VASP's.", "check_against_measurements": {"summary": "This method failed its check, against 20 barriers for holes by photoemission on MoS₂ and WS₂ of one or more layers. A change of insulator was 1.31 eV off (root mean square), where 0.5 was allowed and predicting no change gives 1.28. The values were 1.0 eV off, and the worst, one each of TiO₂ and ZnO, 2.5 eV. Three changes of channel on silica were 0.95 eV off, against 0.57. Six conduction edges by internal photoemission were from 0.4 eV too low to 1.4 eV too high. These figures are from before hydrogen was tethered to the anions in the melt. The channel's gap, which the barrier for electrons subtracts, is unchecked, as are the density, the permittivity and the bonds.", "properties": {}}, "caveats": ["The barriers rest on the dipoles of the film's faces, which the potential and the assumed amount of hydrogen set, and the standard errors leave that out. The potential feels no long-range field, and nothing keeps a film unpolarised. So a stack's barriers are for the film's middle, between faces whose own can differ by 2 eV. An insulator that is grown on a sheet may meet it quite differently, and its screening of the sheet's gap isn't included.", "A stack has a gap if r²SCAN gives it over 0.3 eV at its one k-point. The others are averaged in, and the mean is unsound if they are the majority.", "By our own rule, a cell is partly crystallised if its cations' strongest Bragg peak is over half a perfect crystal's. Glassy ones have 0.15 to 0.4 of it, and some lie between.", "The hybrid's gaps of these glasses can miss those of real films by about 2 eV either way. Silica's is 9.9 eV against a measured 8.9 (Afanas'ev and Stesmans, 2000).", "The quick quench leaves defects in some films, such as molecules of water, or silicon with under four anions."], "this_stack": {"electron_barrier_ev": 2.73, "hole_barrier_ev": -0.487, "r2scan_gap_at_one_k_point_ev": 0.372}, "mean_of_all_stacks": {"electron_barrier_ev": null, "hole_barrier_ev": null, "percent_with_a_gap": 25.0}, "partly_crystallised": false, "strongest_bragg_peak_of_the_cations": 0.263, "closest_pair_across_without_hydrogen": {"atoms": "Te–O", "angstrom": 2.58}, "hydrogens_on_no_anion": 0, "oxygens_with_two_or_more_hydrogens": 0, "quench_ps": 15.3, "structure_from_learned_potential": {"lattice_angstrom": [[12.271, 0.0, 0.0], [-6.135, 10.627, 0.0], [0.0, 0.0, 26.274]], "sites_fractional": [["Mo", 0.1947, 0.6678, 0.0758], ["Te", 0.8589, 0.3319, 0.0077], ["Te", 0.861, 0.3335, 0.1437], ["Mo", 0.3611, 0.0007, 0.0765], ["Te", 0.0282, 0.6667, 0.0077], ["Te", 0.0286, 0.6675, 0.1448], ["Mo", 0.1931, 0.1647, 0.0766], ["Te", 0.864, 0.8354, 0.0065], ["Te", 0.8626, 0.8336, 0.1441], ["Mo", 0.3627, 0.5011, 0.0753], ["Te", 0.0306, 0.1668, 0.0068], ["Te", 0.0283, 0.1687, 0.1452], ["Mo", 0.5287, 0.8344, 0.0756], ["Te", 0.195, 0.4994, 0.0069], ["Te", 0.1925, 0.4987, 0.142], ["Mo", 0.5325, 0.333, 0.0782], ["Te", 0.1952, 0.0002, 0.0078], ["Te", 0.1937, 0.9994, 0.1453], ["Mo", 0.6981, 0.6684, 0.0747], ["Te", 0.3657, 0.3322, 0.0108], ["Te", 0.3619, 0.3311, 0.1434], ["Mo", 0.8656, 0.0012, 0.0762], ["Te", 0.5291, 0.6679, 0.0067], ["Te", 0.533, 0.6698, 0.1419], ["Mo", 0.6924, 0.1668, 0.0767], ["Te", 0.3624, 0.8344, 0.0074], ["Te", 0.3619, 0.8327, 0.144], ["Mo", 0.8619, 0.5012, 0.0761], ["Te", 0.5268, 0.1676, 0.0081], ["Te", 0.527, 0.1649, 0.1457], ["Mo", 0.0286, 0.8339, 0.076], ["Te", 0.6941, 0.4977, 0.0075], ["Te", 0.6975, 0.5036, 0.145], ["Mo", 0.0264, 0.3312, 0.0748], ["Te", 0.6975, 0.0017, 0.0093], ["Te", 0.6966, 0.0002, 0.1438], ["O", 0.4544, 0.9536, 0.4449], ["O", 0.2928, 0.8599, 0.8824], ["O", 0.2748, 0.5269, 0.6352], ["Al", 0.2387, 0.655, 0.3677], ["La", 0.0038, 0.9321, 0.4448], ["O", 0.7697, 0.7772, 0.7865], ["O", 0.0978, 0.2514, 0.5773], ["O", 0.0863, 0.5596, 0.3362], ["La", 0.917, 0.2305, 0.5242], ["La", 0.5973, 0.8266, 0.6333], ["Al", 0.9391, 0.6265, 0.8235], ["O", 0.4933, 0.1997, 0.5114], ["O", 0.2587, 0.9545, 0.301], ["O", 0.2642, 0.6263, 0.5391], ["Al", 0.2204, 0.2131, 0.5587], ["La", 0.5567, 0.3442, 0.5819], ["La", 0.7099, 0.0563, 0.812], ["O", 0.4224, 0.8461, 0.6499], ["La", 0.8472, 0.9384, 0.7216], ["La", 0.5148, 0.2237, 0.7598], ["N", 0.2888, 0.909, 0.5659], ["Al", 0.4487, 0.9731, 0.8634], ["N", 0.7882, 0.7717, 0.559], ["O", 0.6552, 0.1568, 0.2535], ["La", 0.1214, 0.0787, 0.3127], ["N", 0.3346, 0.2422, 0.6123], ["N", 0.5006, 0.5548, 0.8639], ["Al", 0.2351, 0.182, 0.6684], ["O", 0.0772, 0.1302, 0.3944], ["Al", 0.0778, 0.6792, 0.7262], ["O", 0.7862, 0.0135, 0.6373], ["O", 0.7175, 0.3519, 0.713], ["La", 0.3176, 0.2087, 0.89], ["O", 0.758, 0.7558, 0.6681], ["Al", 0.2355, 0.5643, 0.7807], ["La", 0.8667, 0.6387, 0.5231], ["N", 0.3926, 0.6397, 0.7485], ["O", 0.4953, 0.8893, 0.8209], ["La", 0.2245, 0.346, 0.4195], ["N", 0.9245, 0.9998, 0.2877], ["La", 0.5698, 0.7374, 0.8068], ["La", 0.0688, 0.3593, 0.6582], ["O", 0.6468, 0.9074, 0.738], ["Al", 0.4213, 0.6363, 0.4259], ["La", 0.1378, 0.6463, 0.4806], ["Al", 0.5508, 0.2597, 0.3568], ["O", 0.4063, 0.0669, 0.8243], ["O", 0.2219, 0.3418, 0.3222], ["O", 0.0733, 0.8156, 0.4937], ["Al", 0.4942, 0.4336, 0.8189], ["La", 0.7454, 0.3648, 0.2722], ["O", 0.7236, 0.248, 0.8077], ["O", 0.5091, 0.0936, 0.3499], ["N", 0.667, 0.4615, 0.5075], ["O", 0.1318, 0.0435, 0.5489], ["N", 0.2504, 0.5712, 0.4244], ["O", 0.2543, 0.5425, 0.8486], ["La", 0.6018, 0.528, 0.439], ["O", 0.5915, 0.6805, 0.3108], ["La", 0.163, 0.4686, 0.2763], ["O", 0.1437, 0.0624, 0.8518], ["La", 0.3634, 0.5188, 0.5532], ["O", 0.5671, 0.1576, 0.6052], ["Al", 0.1336, 0.9618, 0.7084], ["O", 0.5474, 0.4666, 0.7555], ["O", 0.5332, 0.7802, 0.3965], ["O", 0.8878, 0.0353, 0.5159], ["Al", 0.3215, 0.4522, 0.8679], ["N", 0.3655, 0.5199, 0.2388], ["N", 0.0283, 0.8859, 0.362], ["O", 0.2033, 0.2932, 0.6965], ["O", 0.0141, 0.7683, 0.8559], ["O", 0.2595, 0.3479, 0.9185], ["La", 0.5002, 0.0055, 0.5304], ["N", 0.3422, 0.6953, 0.3119], ["La", 0.9312, 0.3869, 0.3821], ["N", 0.1776, 0.8391, 0.6991], ["O", 0.5012, 0.63, 0.4821], ["La", 0.8074, 0.8234, 0.3377], ["La", 0.1282, 0.2125, 0.7798], ["La", 0.37, 0.0307, 0.6451], ["N", 0.7265, 0.3483, 0.3659], ["La", 0.7005, 0.8379, 0.493], ["O", 0.5241, 0.0701, 0.7142], ["La", 0.4511, 0.4582, 0.3091], ["Al", 0.9323, 0.1267, 0.403], ["La", 0.396, 0.4911, 0.6949], ["N", 0.8392, 0.6301, 0.2948], ["N", 0.7785, 0.5442, 0.619], ["O", 0.8976, 0.231, 0.7137], ["O", 0.0293, 0.5566, 0.6743], ["Al", 0.3825, 0.2172, 0.4731], ["O", 0.9292, 0.3393, 0.2799], ["La", 0.1976, 0.9188, 0.8107], ["O", 0.8427, 0.1635, 0.3615], ["O", 0.7169, 0.1425, 0.4819], ["La", 0.9373, 0.9763, 0.592], ["O", 0.4296, 0.5112, 0.3924], ["O", 0.0761, 0.035, 0.6646], ["La", 0.7133, 0.3247, 0.8845], ["O", 0.1203, 0.4152, 0.7577], ["O", 0.5464, 0.5809, 0.6156], ["La", 0.8217, 0.1155, 0.2738], ["N", 0.7224, 0.8944, 0.8822], ["N", 0.1741, 0.6778, 0.7843], ["La", 0.6319, 0.0119, 0.3983], ["Al", 0.7185, 0.6587, 0.6114], ["N", 0.4647, 0.2748, 0.4109], ["La", 0.4625, 0.9897, 0.2727], ["O", 0.5795, 0.8704, 0.5525], ["N", 0.9206, 0.4921, 0.858], ["N", 0.2916, 0.1122, 0.7176], ["La", 0.4004, 0.8446, 0.7382], ["La", 0.9188, 0.9017, 0.8468], ["La", 0.9084, 0.3986, 0.7653], ["N", 0.3109, 0.3096, 0.5012], ["O", 0.8853, 0.3486, 0.6096], ["La", 0.6854, 0.3114, 0.4619], ["O", 0.0174, 0.6022, 0.5702], ["La", 0.7189, 0.1758, 0.6655], ["Al", 0.197, 0.9516, 0.5256], ["O", 0.2584, 0.0516, 0.4683], ["N", 0.32, 0.3369, 0.819], ["O", 0.0348, 0.9417, 0.7612], ["O", 0.6048, 0.9275, 0.3103], ["O", 0.9983, 0.2671, 0.4413], ["La", 0.1549, 0.6463, 0.8814], ["O", 0.5368, 0.3242, 0.2975], ["La", 0.2199, 0.7061, 0.6123], ["N", 0.602, 0.0882, 0.8927], ["Al", 0.5093, 0.7615, 0.327], ["O", 0.9272, 0.4765, 0.4624], ["O", 0.7918, 0.7238, 0.4438], ["O", 0.8214, 0.9662, 0.4133], ["N", 0.9211, 0.6155, 0.7566], ["La", 0.7461, 0.5686, 0.7139], ["La", 0.0798, 0.7575, 0.3162], ["O", 0.1962, 0.7645, 0.3928], ["La", 0.317, 0.9821, 0.3964], ["Al", 0.9119, 0.5075, 0.6199], ["O", 0.9067, 0.0647, 0.8033], ["O", 0.5489, 0.34, 0.8479], ["H", 0.7831, 0.6289, 0.2659], ["H", 0.4183, 0.6152, 0.2377], ["H", 0.7806, 0.5747, 0.3233], ["H", 0.381, 0.4872, 0.2059], ["H", 0.6554, 0.8271, 0.9053], ["H", 0.5524, 0.5703, 0.896], ["H", 0.6201, 0.0526, 0.9245], ["H", 0.7535, 0.9719, 0.905]]}, "structure_after_r2scan": {"lattice_angstrom": [[12.271, 0.0, 0.0], [-6.135, 10.627, 0.0], [0.0, 0.0, 26.274]], "sites_fractional": [["Mo", 0.2336, 0.7204, 0.0724], ["Te", 0.8976, 0.3789, 0.0033], ["Te", 0.9008, 0.3808, 0.1418], ["Mo", 0.4073, 0.0473, 0.0738], ["Te", 0.0663, 0.714, 0.0034], ["Te", 0.068, 0.7136, 0.143], ["Mo", 0.2358, 0.2226, 0.0734], ["Te", 0.9021, 0.8817, 0.0036], ["Te", 0.9021, 0.8796, 0.1446], ["Mo", 0.4046, 0.5459, 0.0732], ["Te", 0.0696, 0.2123, 0.0024], ["Te", 0.0697, 0.2169, 0.1435], ["Mo", 0.5631, 0.8756, 0.074], ["Te", 0.2339, 0.5467, 0.0055], ["Te", 0.229, 0.546, 0.1372], ["Mo", 0.5654, 0.3776, 0.0764], ["Te", 0.2341, 0.0472, 0.0086], ["Te", 0.2336, 0.0476, 0.1399], ["Mo", 0.7369, 0.7206, 0.0735], ["Te", 0.4051, 0.3818, 0.0039], ["Te", 0.4016, 0.3808, 0.1434], ["Mo", 0.9105, 0.0468, 0.0747], ["Te", 0.5677, 0.7137, 0.0047], ["Te", 0.5688, 0.7137, 0.1424], ["Mo", 0.7322, 0.2184, 0.0741], ["Te", 0.404, 0.8825, 0.0036], ["Te", 0.3999, 0.8792, 0.1425], ["Mo", 0.9066, 0.5478, 0.073], ["Te", 0.5656, 0.2162, 0.0054], ["Te", 0.567, 0.2134, 0.1443], ["Mo", 0.0605, 0.8737, 0.0736], ["Te", 0.7332, 0.5463, 0.0071], ["Te", 0.7381, 0.55, 0.1412], ["Mo", 0.06, 0.3724, 0.0712], ["Te", 0.7384, 0.0485, 0.009], ["Te", 0.7365, 0.0472, 0.1397], ["O", 0.4441, 0.9326, 0.4456], ["O", 0.282, 0.8503, 0.8857], ["O", 0.2649, 0.5173, 0.636], ["Al", 0.2346, 0.6481, 0.3633], ["La", 0.9946, 0.9197, 0.4456], ["O", 0.7607, 0.7687, 0.7896], ["O", 0.0878, 0.2368, 0.5777], ["O", 0.0964, 0.5419, 0.3261], ["La", 0.9083, 0.2183, 0.5234], ["La", 0.5873, 0.8126, 0.633], ["Al", 0.92, 0.6186, 0.8245], ["O", 0.4867, 0.1871, 0.5106], ["O", 0.2388, 0.9363, 0.2984], ["O", 0.2479, 0.6027, 0.5381], ["Al", 0.2101, 0.1974, 0.5586], ["La", 0.5472, 0.3315, 0.581], ["La", 0.7011, 0.0482, 0.8094], ["O", 0.4143, 0.8369, 0.6508], ["La", 0.8382, 0.925, 0.7219], ["La", 0.5068, 0.2153, 0.7616], ["N", 0.2806, 0.8959, 0.567], ["Al", 0.4371, 0.9662, 0.8671], ["N", 0.7762, 0.7599, 0.5597], ["O", 0.6343, 0.1295, 0.2505], ["La", 0.1183, 0.0625, 0.3131], ["N", 0.3246, 0.2268, 0.6119], ["N", 0.4911, 0.5473, 0.8671], ["Al", 0.2283, 0.1729, 0.6689], ["O", 0.0731, 0.1189, 0.3948], ["Al", 0.0678, 0.6692, 0.7271], ["O", 0.7769, 0.0009, 0.6381], ["O", 0.7044, 0.3397, 0.7143], ["La", 0.3176, 0.1953, 0.8881], ["O", 0.7463, 0.7418, 0.669], ["Al", 0.2278, 0.5516, 0.7834], ["La", 0.8569, 0.6287, 0.524], ["N", 0.3858, 0.6292, 0.7519], ["O", 0.4845, 0.8859, 0.8232], ["La", 0.2202, 0.3323, 0.4196], ["N", 0.9215, 0.9873, 0.284], ["La", 0.5612, 0.7298, 0.8094], ["La", 0.059, 0.3457, 0.6578], ["O", 0.639, 0.8999, 0.7395], ["Al", 0.414, 0.6238, 0.4246], ["La", 0.1258, 0.6266, 0.4788], ["Al", 0.5361, 0.243, 0.3568], ["O", 0.394, 0.0663, 0.8323], ["O", 0.209, 0.3211, 0.3177], ["O", 0.0673, 0.801, 0.4925], ["Al", 0.4836, 0.4271, 0.8212], ["La", 0.7233, 0.3388, 0.2706], ["O", 0.7163, 0.2405, 0.8096], ["O", 0.4948, 0.0774, 0.3519], ["N", 0.6586, 0.4524, 0.5059], ["O", 0.1212, 0.0279, 0.5476], ["N", 0.2442, 0.5617, 0.4195], ["O", 0.2437, 0.5305, 0.8519], ["La", 0.5951, 0.5174, 0.4368], ["O", 0.5774, 0.6646, 0.3087], ["La", 0.1286, 0.4191, 0.2695], ["O", 0.1376, 0.0527, 0.8541], ["La", 0.356, 0.5029, 0.5535], ["O", 0.5557, 0.145, 0.6066], ["Al", 0.1257, 0.9547, 0.7102], ["O", 0.5343, 0.4559, 0.7575], ["O", 0.5384, 0.7667, 0.3985], ["O", 0.8786, 0.0231, 0.5155], ["Al", 0.3134, 0.4439, 0.8734], ["N", 0.3477, 0.5281, 0.2397], ["N", 0.0139, 0.8712, 0.3614], ["O", 0.1972, 0.285, 0.6963], ["O", 0.0032, 0.7606, 0.856], ["O", 0.2604, 0.3475, 0.9273], ["La", 0.4918, 0.9924, 0.5308], ["N", 0.3622, 0.7498, 0.3183], ["La", 0.9268, 0.3765, 0.3794], ["N", 0.1698, 0.8314, 0.7034], ["O", 0.4873, 0.6103, 0.4813], ["La", 0.7974, 0.8163, 0.3371], ["La", 0.121, 0.2017, 0.7799], ["La", 0.3592, 0.0171, 0.6459], ["N", 0.7145, 0.3276, 0.3633], ["La", 0.689, 0.8242, 0.4922], ["O", 0.5162, 0.0597, 0.7187], ["La", 0.4374, 0.4444, 0.3067], ["Al", 0.9291, 0.1174, 0.4024], ["La", 0.3881, 0.4842, 0.6956], ["N", 0.8229, 0.6094, 0.295], ["N", 0.7695, 0.532, 0.6188], ["O", 0.886, 0.2206, 0.7159], ["O", 0.019, 0.5459, 0.6749], ["Al", 0.3741, 0.203, 0.4726], ["O", 0.91, 0.3179, 0.2744], ["La", 0.1889, 0.9082, 0.8108], ["O", 0.8433, 0.1571, 0.3605], ["O", 0.7067, 0.1277, 0.4811], ["La", 0.9273, 0.9644, 0.5919], ["O", 0.4197, 0.4994, 0.3888], ["O", 0.0686, 0.0258, 0.6655], ["La", 0.7055, 0.3187, 0.8847], ["O", 0.1136, 0.4024, 0.7605], ["O", 0.5361, 0.5669, 0.6167], ["La", 0.8039, 0.0916, 0.2734], ["N", 0.7134, 0.8917, 0.8842], ["N", 0.1621, 0.6619, 0.7852], ["La", 0.6277, 0.0052, 0.3991], ["Al", 0.7086, 0.6459, 0.6119], ["N", 0.4544, 0.2644, 0.4107], ["La", 0.4386, 0.9571, 0.2775], ["O", 0.5638, 0.8506, 0.5523], ["N", 0.9067, 0.4872, 0.8598], ["N", 0.2823, 0.1052, 0.7204], ["La", 0.3906, 0.8321, 0.7388], ["La", 0.9113, 0.8975, 0.8485], ["La", 0.903, 0.3908, 0.766], ["N", 0.3019, 0.2944, 0.5014], ["O", 0.8758, 0.3353, 0.6109], ["La", 0.6775, 0.3009, 0.4605], ["O", 0.0071, 0.5866, 0.5696], ["La", 0.7084, 0.162, 0.6666], ["Al", 0.1883, 0.9363, 0.5257], ["O", 0.2535, 0.0364, 0.4684], ["N", 0.309, 0.3271, 0.8249], ["O", 0.0273, 0.9355, 0.7629], ["O", 0.6274, 0.9197, 0.3137], ["O", 0.9941, 0.2576, 0.4408], ["La", 0.141, 0.6366, 0.8794], ["O", 0.5202, 0.3062, 0.2972], ["La", 0.2111, 0.6901, 0.6112], ["N", 0.5854, 0.0786, 0.9005], ["Al", 0.5143, 0.7598, 0.3298], ["O", 0.916, 0.4549, 0.4598], ["O", 0.7852, 0.7139, 0.4451], ["O", 0.8162, 0.9577, 0.4127], ["N", 0.9107, 0.6053, 0.7572], ["La", 0.7337, 0.5517, 0.7138], ["La", 0.0603, 0.7405, 0.3159], ["O", 0.1673, 0.7362, 0.3909], ["La", 0.3034, 0.9554, 0.3982], ["Al", 0.9028, 0.4946, 0.6199], ["O", 0.8995, 0.059, 0.8046], ["O", 0.5413, 0.3357, 0.8504], ["H", 0.7618, 0.6096, 0.2685], ["H", 0.3669, 0.6147, 0.2534], ["H", 0.7676, 0.5535, 0.3243], ["H", 0.417, 0.5517, 0.2132], ["H", 0.639, 0.8343, 0.907], ["H", 0.5503, 0.5688, 0.8972], ["H", 0.6153, 0.0301, 0.9225], ["H", 0.7554, 0.9722, 0.9057]]}, "definitions": "The barrier for holes is the channel's valence edge less the insulator's, and that for electrons is the insulator's conduction edge less the channel's. By our own rule, the glass's valence edge passes over one filled level for every 20 anions, which in oxides usually puts it 0.2 to 0.7 eV under the highest, and with nitrogen can put it further. Its conduction edge passes over up to as many empty levels that are spread over fewer than ten atoms.", "notes_on_the_results": {"why_null": "Most of this design's stacks have no gap, so charge can cross their interfaces and pin the line-up. The mean barriers are left null, as are those of each stack with no gap."}, "run_times": ["r²SCAN and HSE06 on the channel in our DFT code, 2 runs (3 to 12 atoms): 17 to 235 s each on 16 vCPUs (AMD EPYC, Intel Xeon).", "melt, quench and vibrations of the glass with PET-MAD, 6 runs (99 atoms): 1,739 to 2,345 s each on 4 vCPUs (AMD EPYC).", "r²SCAN relaxation of the glass in our DFT code, 6 runs (99 atoms): 188 to 431 s each on 16 vCPUs (AMD EPYC).", "levels of the glass in our DFT code, once with HSE06 and twice with dielectric-dependent PBE0, 6 runs (99 atoms): 230 to 363 s each on 16 vCPUs (AMD EPYC).", "melt and quench of the film with PET-MAD, 16 runs (150 atoms): 1,892 to 2,724 s each on 4 vCPUs (AMD EPYC).", "relaxation of the sheet on the film with PET-MAD and D3, 16 runs (186 atoms): 389 to 907 s each on 4 vCPUs (AMD EPYC).", "r²SCAN+rVV10 relaxation of the stack in our DFT code, 16 runs (186 atoms): 154 to 288 s each on 16 vCPUs (AMD EPYC, Intel Xeon)."]}